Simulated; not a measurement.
{"formula": "PaTcSiH2", "space_group": "Cmcm", "property": "electric field gradients and quadrupole couplings", "method": {"name": "r²SCAN", "program": "dft", "known_error": "In our tests on 74 crystals, 83 quadrupole couplings of various elements lay typically 10% from the measured ones, and within 25% four times in five, though small ones can be far off."}, "notes": ["The gradients are for atoms at rest. Vzz is the tensor's principal value of largest size. A coupling is the size of eQVzz/h, for the isotope's tabulated quadrupole moment Q (Stone, IAEA, INDC(NDS)-0833, 2021).", "Spin–orbit coupling is left out, which can move the gradients at and beside Pa. In our tests it moved some heavy elements' by next to nothing, and Bi's in Bi₂Se₃ by over half.", "Our tests had no ²H.", "The remaining notes are on the crystal's structure and ground state.", "Few compounds of Pa have been made, so a missing competing phase is likelier than usual.", "DFT can miss strong correlation in the 5f bands of protactinium, so the real states at the Fermi level may be quite different."], "caution": "Some of these results are doubtful; see the notes after them.", "structure": {"cell": {"a": 4.023, "b": 10.129, "c": 5.809}, "sites": [["Pa", "4c", 0, 0.293, 0.25], ["Tc", "4a", 0, 0, 0], ["Si", "4c", 0, 0.5799, 0.25], ["H", "8f", 0, 0.1696, 0.5724]], "relaxed_in": "r²SCAN", "starting_structure": "a calculated one from the Alexandria database"}, "values": {"sites": {"Pa": {"Vzz_1e21_V_per_m2": null}, "Tc": {"Vzz_1e21_V_per_m2": -4.86, "asymmetry": 0.14, "isotope": "99Tc", "quadrupole_coupling_size_MHz": 15.2, "highest_NQR_line_MHz": 2.52}, "Si": {"Vzz_1e21_V_per_m2": 2.77, "asymmetry": 0.39}, "H": {"Vzz_1e21_V_per_m2": 0.44, "asymmetry": 0.02, "Vzz_axis": "towards a neighbouring Tc", "isotope": "2H", "quadrupole_coupling_size_MHz": 0.03, "highest_NQR_line_MHz": 0.023}}}, "ground_state": {"method": "r²SCAN", "program": "dft", "energy_above_hull_meV_per_atom": 26, "magnetic_order": "none"}, "notes_on_the_results": {"notes": ["In 10²¹ V/m², Vzz comes out as +7.5 (asymmetry 0.46) at Pa. That isn't given as a value, since the f shell may be partly filled, and this calculation can't be relied on for which of its orbitals are filled.", "Among the atoms of H, Vzz lies along 2 different directions.", "At Tc and Si, a coarser mesh of k-points may change the gradient by up to a quarter, or by 0.04 × 10²¹ V/m² where it is small."]}, "run_times": {"this_property": ["r²SCAN single point with electric field gradients, 2 runs (10 atoms): 30 s (1,728 k-points) and 46 s (3,200 k-points) on 16 vCPUs."]}}